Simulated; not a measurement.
{"formula": "Cu3Pt3Se8", "space_group": "R-3m", "property": "band gap", "method": {"name": "HSE06, without phonons or spin–orbit coupling", "program": "dft", "known_error": "In our tests HSE06 left no gap in two magnets that are measured to have one of about 1 eV or more."}, "notes": ["The calculation keeps the crystal's symmetry, so it could miss a gap that needs orbitals or charges to order, or atoms to pair."], "caution": "The crystal's structure or ground state is in some doubt; see the notes after the results.", "values": {"band_gap_eV": 0.0, "sizes_of_the_largest_moments_within_atomic_spheres_μB": {"Cu": 0.23}}, "structure": {"cell": {"a": 7.455, "c": 18.395}, "sites": [["Cu", "3a", 0, 0, 0], ["Cu", "6c", 0, 0, 0.4255], ["Pt", "9d", 0.5, 0, 0.5], ["Se", "6c", 0, 0, 0.2378], ["Se", "18h", 0.1528, 0.8472, 0.0887]], "relaxed_in": "r²SCAN", "starting_structure": "a calculated one from the Alexandria database"}, "ground_state": {"method": "r²SCAN", "program": "dft", "energy_above_hull_meV_per_atom": 29, "band_gap_eV": 0.0, "band_gap_with_spin_orbit_eV": 0.0, "magnetic_order": "antiferromagnetic", "kind_of_order_is_decided_in_this_method": false}, "notes_on_the_results": {"notes": ["The valence and conduction bands overlap, by at least 0.66 eV.", "The remaining notes are on the crystal's structure and ground state.", "The magnetic order is undecided, since the lowest states are too close to rank with confidence. Only some starts reach its moments, and DFT often gives such a metal moments that the real one lacks, so this one's may not be real."]}, "run_times": {"this_property": ["HSE06 single point with band energies (28 atoms, 18 k-points, bands at 7 k-points, spin-polarised): 2.7 min on 32 vCPUs (Intel Xeon).", "PBEsol+U single point (28 atoms, 4 k-points, spin-polarised): 26 s on 4 vCPUs (Intel Xeon 6975P-C).", "HSE06 single point (28 atoms, 18 k-points, spin-polarised): 2.7 min on 32 vCPUs (Intel Xeon).", "Together these used 2.9 vCPU-hours."]}}